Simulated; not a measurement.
{"formula": "PaHTeSe", "space_group": "R3m", "property": "Bader charges", "method": {"name": "r²SCAN+rVV10, with Bader's analysis of the density", "program": "our DFT code", "known_error": "In our tests on over 100 crystals, our DFT code's and VASP's mean charges of an element differed by 0.01 e in the median, and by about 0.3 e at most, in perchlorates, where our DFT code's match a calculation with all the electrons."}, "notes": ["A Bader charge is not an oxidation state: in a salt it's usually smaller, and in an alloy it also counts how the atoms share the space.", "Our own script averages the atoms' charges, and gives any maximum of the density on a bond between two like atoms of a non-metal or metalloid to those atoms.", "The values leave out spin–orbit coupling.", "The remaining notes are on the crystal's structure and ground state.", "Few compounds of Pa have been made, so a missing competing phase is likelier than usual.", "Without spin–orbit coupling, a narrow gap in r²SCAN+rVV10 of a compound of Sb, Te, Hg or Tl can be too wide as well as too narrow.", "With spin–orbit coupling a gap in r²SCAN+rVV10 is usually too narrow, so it needn't be nearer the real one than the gap without."], "values": {"mean_charges_e": {"Pa": 2.01, "H": -0.53, "Te": -0.62, "Se": -0.86}, "mean_basin_volumes_Å3": {"Pa": 19.2, "H": 6.2, "Te": 37.0, "Se": 31.6}}, "structure": {"cell": {"a": 3.942, "c": 20.938}, "sites": [["Pa", "3a", 0, 0, 0], ["H", "3a", 0, 0, 0.3371], ["Te", "3a", 0, 0, 0.7646], ["Se", "3a", 0, 0, 0.5846]], "relaxed_in": "r²SCAN+rVV10", "starting_structure": "a calculated one from the Alexandria database"}, "ground_state": {"method": "r²SCAN+rVV10", "program": "our DFT code", "energy_above_hull_meV_per_atom": 0, "magnetic_order": "none"}, "run_times": {"this_property": ["Our DFT code, r²SCAN+rVV10 single point with Bader charges (4 atoms, 400 k-points): 47 s on 4 vCPUs (Intel Xeon)."]}}